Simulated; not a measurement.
{"formula": "In", "space_group": "I4_1/acd", "property": "Bader charges", "method": {"name": "r²SCAN, with Bader's analysis of the density", "program": "our DFT code", "known_error": "In our tests on over 100 crystals, our DFT code's and VASP's mean charges of an element differed by 0.01 e in the median, and by about 0.3 e at most, in perchlorates, where our DFT code's match a calculation with all the electrons."}, "notes": ["A Bader charge is not an oxidation state: in a salt it's usually smaller, and in an alloy it also counts how the atoms share the space.", "Our own script averages the atoms' charges, and gives any maximum of the density on a bond between two like atoms of a non-metal or metalloid to those atoms.", "Electrons between the atoms, as in an electride, count as an atom's unless the density has a maximum there."], "caution": "The crystal's structure or ground state is in some doubt; see the notes after the results.", "values": {"mean_charges_e": {"In": 0.0}, "mean_basin_volumes_Å3": {"In": 27.3}}, "structure": {"origin_choice": 2, "cell": {"a": 6.101, "c": 11.726}, "sites": [["In", "16f", 0.1849, 0.4349, 0.125]], "relaxed_in": "r²SCAN", "starting_structure": "a calculated one from the Alexandria database"}, "ground_state": {"method": "r²SCAN", "program": "our DFT code", "energy_above_hull_meV_per_atom": 27, "magnetic_order": "none"}, "notes_on_the_results": {"notes": ["The remaining notes are on the crystal's structure and ground state.", "Another structure of this formula, a measured one (COD 2100456) in space group I4/mmm, lies 27 meV per atom below the crystal."]}, "run_times": {"this_property": ["Our DFT code, r²SCAN single point with Bader charges (8 atoms, 432 k-points): 34 s on 4 vCPUs (Intel Xeon)."]}}